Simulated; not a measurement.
{"formula": "PtAu2Sn6", "space_group": "P-31m", "property": "orbital make-up of the electronic states", "method": {"name": "r²SCAN, with Löwdin's projections of the states", "program": "our DFT code", "known_error": "In our tests on 61 crystals, our DFT code and VASP agreed within 0.05 eV on a centre and 1 point on a share nine times in ten, but another choice of orbitals often changes a share by 10 to 60% of itself, and typically moves a centre by 0.1 eV, or by 0.3 for an early metal's d and 0.7 for a metal's p."}, "notes": ["Our DFT code projects the states on free atoms' orbitals, made orthogonal by Löwdin's method, and our own script averages over energy, so counts and shares are approximate.", "A shell's centre is the mean energy of the middle 80% of its filled states, over all its element's atoms, and its marks are the means around their 10% and 90% points. Its count includes its share of the bonds, so a formally empty shell has one too.", "Energies are from the Fermi level, and states are counted down to −12 eV, or −17 for Sn 5s and Sn 5p. A shell may have gaps between its marks, so its centre is a mean and needn't be a level. Weight in a distant band can pull a mark far out, and the centre too.", "Densities of states are of both spins, and are converged to about 5%, except beside narrow peaks and in dips. Those at the Fermi level are averaged over about 0.1 eV, so beside a steep edge they take in its tail.", "The rest of the states lies in shells that aren't named, such as most elements' outer s, or in no orbital, as between the atoms. Most metals' empty p shells aren't projected on, so their neighbours' counts and shares take in part of that weight.", "These states are calculated without spin–orbit coupling, which would split Au 5d, Pt 5d and Sn 5p.", "The remaining notes are on the crystal's structure and ground state.", "r²SCAN puts grey tin, the reference for Sn, about 0.1 eV per atom too far below white tin, the metal (against the real difference in Mehl et al., arXiv:2010.07168). So a metal's formation energy can be about 0.1 eV too high for each Sn atom, as our fit to measured intermetallics also finds, with a wide scatter. That changes its energy above the hull only where elemental Sn is a competing phase."], "structure": {"cell": {"a": 6.92, "c": 5.477}, "sites": [["Pt", "1a", 0, 0, 0], ["Au", "2d", "1/3", "2/3", 0.5], ["Sn", "6k", 0.3526, 0, 0.2082]], "relaxed_in": "r²SCAN", "starting_structure": "a calculated one from the Alexandria database"}, "values": {"filled_shells": {"Pt 5d": {"electrons_per_atom": 9.0, "centre_eV": -3.63, "lower_mark_eV": -5.5, "upper_mark_eV": -2.3}, "Au 5d": {"electrons_per_atom": 9.5, "centre_eV": -5.3, "lower_mark_eV": -6.6, "upper_mark_eV": -4.2}, "Sn 5s": {"electrons_per_atom": 1.6, "centre_eV": -6.97, "lower_mark_eV": -9.7, "upper_mark_eV": -2.2}, "Sn 5p": {"electrons_per_atom": 2.5, "centre_eV": -3.01, "lower_mark_eV": -7.4, "upper_mark_eV": -0.4}}, "states_at_the_fermi_level_per_eV_per_atom": 0.39, "mean_states_per_eV_per_atom_in_ranges_from_the_fermi_level": {"−1.5 to 0 eV": 0.49, "−0.3 to 0 eV": 0.44, "0 to 0.3 eV": 0.38, "0 to 1.5 eV": 0.37}, "shares_at_the_fermi_level_percent": {"Sn 5p": 76, "Sn 5s": 9, "Pt 5d": 4, "Au 5d": 4, "the rest": 7}, "states_at_the_fermi_level_per_eV_per_atom_of_its_element": {"Pt 5d": 0.15, "Au 5d": 0.061, "Sn 5s": 0.054, "Sn 5p": 0.44}}, "ground_state": {"method": "r²SCAN", "program": "our DFT code", "energy_above_hull_meV_per_atom": 56, "magnetic_order": "none"}, "notes_on_the_results": {"notes": ["Within 1.5 eV of the Fermi level the density of states, per eV and atom and averaged over about 0.1 eV, is highest (0.61) at −0.60 eV. It stays above half of that from −2.12 to +1.28 eV, which reaches beyond those 1.5 eV. Within 1.5 eV of the Fermi level it is lowest (0.28) at +1.40 eV."]}, "run_times": {"this_property": ["Our DFT code, r²SCAN single point with density of states (9 atoms, 252 k-points, 1,452-point k-mesh for the density of states): 22 s on 16 vCPUs (AMD EPYC)."]}}